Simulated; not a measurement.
{"formula": "Sc6CoAg2", "space_group": "Amm2", "property": "relaxed structure and formation energy", "method": {"name": "r²SCAN", "program": "dft", "known_error": "On magnetic metals in our tests, it missed measured formation enthalpies by 0.08 eV per atom and volumes by 2% on average. Its competing phases and elements may have used any of our builds. Put on one zero, their energies agreed within 0.13 meV per atom in nine of ten, but about one magnetic run in fifty ended in another state."}, "notes": ["A learned potential took the relaxation's first steps, and DFT finished it. No distortion of lower symmetry was looked for, except any that an order of spins or orbitals brings, so the crystal may be unstable against one.", "The hull is built from a list of measured and predicted phases of these elements, in the same method. Most of those were relaxed by a learned potential and then loosely by DFT, which in a few left the potential's cell as it was.", "In our tests the cohesive energies of 22 transition metals missed by 0.4 eV per atom on average, and a compound carries its elements' errors in proportion.", "The states at the Fermi level are averaged over about 0.1 eV.", "A label such as Sc1 counts that element's sites, in the structure's order.", "The formation energy is relative to hcp Sc (ferromagnetic in r²SCAN, unlike the real metal; the moments lower that metal by about 40 meV per Sc atom), ferromagnetic fcc Co (lower in r²SCAN than its usual form) and fcc Ag.", "Our list of phases has no other structure of this formula, so none was compared.", "r²SCAN puts the magnetic metals Cr, Fe and Co too low in energy beside many of their compounds, so one that has been made can seem unstable, most of all where that element is among its competing phases. In our tests, the formation energies of CoSb, Co₂P, Zr₂Co, HfCo₂, FeGe, FeSi and Cr₃Si lay about 0.1 to 0.2 eV per atom above measured ones, but those of Pt's alloys with Cr or Fe (CrPt₃, FePt, FePt₃ and Fe₃Pt) lay about as far below.", "r²SCAN can give a metal moments that are too large, or that the real one lacks, and can choose the wrong order."], "structure": {"cell": {"a": 3.424, "b": 14.384, "c": 7.647}, "sites": [["Sc", "2a", 0, 0, 0], ["Sc", "2b", 0.5, 0, 0.3746], ["Sc", "4d", 0, 0.1947, 0.383], ["Sc", "4e", 0.5, 0.1237, 0.7139], ["Co", "2a", 0, 0, 0.6384], ["Ag", "4e", 0.5, 0.1671, 0.0862]], "relaxed_in": "r²SCAN", "before_relaxation": {"source": "a calculated one from the Alexandria database", "space_group": "Amm2", "cell": {"a": 3.385, "b": 14.286, "c": 7.802}, "sites": [["Sc", "2a", 0, 0, 0], ["Sc", "2b", 0.5, 0, 0.3805], ["Sc", "4d", 0, 0.1973, 0.3922], ["Sc", "4e", 0.5, 0.1242, 0.7173], ["Co", "2a", 0, 0, 0.6371], ["Ag", "4e", 0.5, 0.1655, 0.0946]]}}, "values": {"formation_energy_eV_per_atom": -0.142, "energy_above_hull_meV_per_atom": 63, "cohesive_energy_eV_per_atom": 3.99, "band_gap_eV": 0.0, "states_at_fermi_level_per_eV_per_atom": 0.96, "unenhanced_sommerfeld_coefficient_mJ_per_K2_per_mol_of_atoms": 2.26, "density_g_per_cm3": 4.8, "volume_Å3_per_atom": 20.92, "magnetic_order": "ferrimagnetic", "kind_of_order_is_decided_in_this_method": true, "net_moment_μB_per_formula_unit": 2.0, "dimensions_of_bonding": 3, "is_polar": true, "nearest_neighbours_Å": {"Sc–Co": 2.54, "Sc–Ag": 2.87}, "neighbours": {"Sc1": "1 Co at 2.77 Å, 4 Ag at 3.02 Å and 8 Sc (4 at 3.30, 2 at 3.34 and 2 at 3.42 Å)", "Sc2": "2 Co at 2.65 Å (81° apart), 10 Sc at 3.15 to 3.42 Å and 2 Ag at 3.26 Å", "Sc3": "4 Ag (2 at 2.87 and 2 at 3.05 Å), 8 Sc at 3.22 to 3.42 Å and 1 Co at 3.41 Å", "Sc4": "2 Co at 2.54 Å (85° apart), 2 Ag at 2.91 and 3.16 Å and 9 Sc at 3.15 to 3.42 Å", "Co": "7 Sc (4 at 2.54, 2 at 2.65 and 1 at 2.77 Å)", "Ag": "9 Sc at 2.87 to 3.26 Å and 2 Ag at 3.42 Å"}, "shortest_distances_of_other_pairs_Å": {"Co–Co": 3.42}, "lowest_mixture_of_other_formulas": [{"formula": "Sc2CoAg", "space_group": "P4/mmm", "share_of_atoms": 0.444, "formation_energy_eV_per_atom": -0.314, "structure_is_from": "Alexandria"}, {"formula": "Sc2Ag", "space_group": "Fd-3m", "share_of_atoms": 0.333, "formation_energy_eV_per_atom": -0.195, "structure_is_from": "Alexandria"}, {"formula": "Sc", "share_of_atoms": 0.222}], "energy_above_that_mixture_meV_per_atom": 63}, "run_times": {"relaxation_and_ground_state": ["The learned potential PET-OMat, first guess at the structure, which DFT may not use (9 atoms): 7 s on 4 vCPUs (Intel Xeon).", "r²SCAN single point, 7 runs (9 atoms): from 24 s (240 k-points, light settings) to 86 s (240 k-points, spin-polarised, light settings) on 4 vCPUs (Intel Xeon), summing to 7.2 min.", "r²SCAN single point, 12 runs (spin-polarised): from 19 s (9 atoms, 240 k-points, light settings) to 4.7 min (18 atoms, 128 k-points, light settings) on 16 vCPUs, summing to 15 min.", "r²SCAN relaxation, 2 runs (spin-polarised): 40 s (9 atoms, 216 k-points, 7 steps) and 49 s (18 atoms, 108 k-points, 5 steps) on 16 vCPUs (AMD EPYC).", "r²SCAN single point with band energies (9 atoms, 540 k-points, bands at 222 k-points, spin-polarised): 1.9 min on 16 vCPUs (Intel Xeon).", "Together these used 5.4 vCPU-hours."]}}